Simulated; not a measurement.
{"formula": "PaIrS4", "space_group": "Cccm", "property": "effective masses", "method": {"name": "r²SCAN without spin–orbit coupling or phonons, as the bare bands' conductivity masses, averaged over each edge's carriers at 300 K", "program": "The DFT code and BoltzTraP2 26.3.1", "known_error": "We have no test on f bands, whose masses depend strongly on the functional."}, "notes": ["A carrier's mass is the harmonic mean over directions.", "The distance to the next band is the least at one k-point, among the states within 0.1 eV of the edge.", "In reality an actinide's 5f bands are much changed by spin–orbit coupling and by correlation, which are left out, so the figures for any edge that is made of them are only a rough guide.", "Coordinates of k are in the reciprocal axes of the conventional cell.", "The remaining notes are on the crystal's structure and ground state.", "Few compounds of Pa have been made, so a missing competing phase is likelier than usual."], "caution": "Some of these results are doubtful; see the notes after them.", "structure": {"cell": {"a": 7.687, "b": 9.59, "c": 7.274}, "sites": [["Pa", "4e", 0.25, 0.25, 0], ["Ir", "4a", 0, 0, 0.25], ["S", "8h", 0, 0.2532, 0.25], ["S", "8l", 0.2047, 0.9797, 0]], "relaxed_in": "r²SCAN", "starting_structure": "a calculated one from the Alexandria database"}, "values": {"electron_mass_mₑ": 1.3, "electron_masses_by_direction_mₑ": {"along b": 0.92, "along a": 1.4, "along c": 2.1}, "electron_density_of_states_mass_mₑ": 1.6, "effective_density_of_conduction_states_at_300_K_per_cm3": 4.8e+19, "conduction_bottom_at": "Γ", "distance_to_the_next_conduction_band_eV": 0.33, "hole_mass_mₑ": 1.0, "hole_masses_by_direction_mₑ": {"along c": 0.65, "along a": 0.86, "along b": 4.4}, "hole_density_of_states_mass_mₑ": 1.3, "effective_density_of_valence_states_at_300_K_per_cm3": 3.5e+19, "valence_top_at": "Γ", "distance_to_the_next_valence_band_eV": 0.03}, "ground_state": {"method": "r²SCAN", "program": "dft", "energy_above_hull_meV_per_atom": 33, "magnetic_order": "none"}, "notes_on_the_results": {"notes": ["HSE06 puts the conduction bottom at zone-boundary point k = (0, 1, 0), so the electrons' masses may differ from these.", "The gap of these bands, 0.92 eV, is well under HSE06's with spin–orbit coupling, 1.71, so their edges may be other states than the real ones, or have other shapes.", "The remaining notes are on the crystal's structure and ground state.", "At its size, the gap in r²SCAN is typically 20 to 40% too narrow, by our tests, and can be under half the real one."]}, "run_times": {"this_property": ["r²SCAN single point with band energies (12 atoms, 96 k-points, bands at 42 k-points): 35 s on 4 vCPUs (Intel Xeon).", "r²SCAN single point with band energies, 4 runs (12 atoms, 96 k-points): from 28 s (bands at 232 k-points) to 47 s (bands at 249 k-points) on 16 vCPUs (Intel Xeon), summing to 2.2 min.", "BoltzTraP2, band interpolation and Boltzmann transport (12 atoms, 7 bands, 495 irreducible k-points): 5 s on 4 vCPUs (Intel Xeon).", "Together these used 38 vCPU-minutes."]}}